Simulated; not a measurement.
{"formula": "Ag2Mg(SeO3)2", "space_group": "C2/m", "property": "band gap under pressure", "method": {"name": "r²SCAN, from cells of slightly less and more volume with the shape and atoms relaxed, at 0 K", "program": "dft", "known_error": "In our tests of r²SCAN on nine mostly stiff crystals without moments, the gap's dE/d ln V was on average 1.0 eV from the measured one and its dE/dP 7 meV per GPa, though a soft crystal's error per GPa can be many times that."}, "notes": ["The remaining notes are on the crystal's structure and ground state.", "r²SCAN puts Cu's and Ag's filled d levels too high, so such a compound's gap is typically 0.8 to 1.5 eV too narrow, and can close."], "caution": "Some of these results are doubtful; see the notes after them.", "values": {"gap_slope_with_pressure_meV_per_GPa": 26.3, "gap_slope_with_log_volume_eV": -1.94, "least_direct_gap_slope_with_log_volume_eV": -1.94, "hydrostatic_bulk_modulus_GPa": 73.9}, "structure": {"cell": {"a": 8.417, "b": 5.568, "c": 6.634, "beta": 112.99}, "sites": [["Ag", "4i", 0.1791, 0, 0.6004], ["Mg", "2a", 0, 0, 0], ["Se", "4i", 0.4137, 0, 0.248], ["O", "4i", 0.2497, 0, 0.0043], ["O", "8j", 0.0478, 0.2628, 0.2495]], "relaxed_in": "r²SCAN", "starting_structure": "a calculated one from the Alexandria database"}, "ground_state": {"method": "r²SCAN", "program": "dft", "energy_above_hull_meV_per_atom": 78, "band_gap_eV": 2.65, "magnetic_order": "none"}, "notes_on_the_results": {"notes": ["With 2% less and more volume (steps of 0.02 in ln V), and the shape and atoms relaxed, the pressure changes by +1.56 and −1.39 GPa, which is a bulk modulus of 73.9 GPa. Each 1% of volume changes a by 0.38%, b by 0.27% and c by 0.52%, and the angles too.", "The r²SCAN gap changes by +35 meV when squeezed and by −43 meV when stretched, so dE/d ln V is −1.94 eV and dE/dP is 26.3 meV per GPa.", "The gap stays direct, so the least direct gap has nearly the same slope.", "In this method a strain lowers the structure's energy, so it is mechanically unstable, and these results are for it with its symmetry kept."]}, "run_times": {"this_property": ["r²SCAN relaxation in a fixed cell, 9 runs (11 atoms, 297 k-points): from 9 s (2 steps) to 27 s (6 steps) on 16 vCPUs (AMD EPYC), summing to 2.6 min.", "r²SCAN single point with band energies, 3 runs (11 atoms, 75 k-points, bands at 61 k-points): 11 to 15 s each on 4 vCPUs (AMD EPYC), summing to 41 s.", "Together these used 44 vCPU-minutes."]}}